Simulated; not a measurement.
{"formula": "Cr3Si", "space_group": "Pm-3n", "property": "surface energy and work function", "of": {"face": "(1 1 0)", "termination": "half a plane of Cr, with Cr at 0.79 Å and Si at 1.59 Å beneath it as cut"}, "method": {"name": "r²SCAN on a slab", "program": "dft", "known_error": "In our r²SCAN tests on four faces of Fe and Ni, work functions were 0.25 to 1.0 eV too low, and Fe's mean surface energy matched measurement; other magnets' are untested."}, "notes": ["The slab was started in the crystal's magnetic order, and no other was tried at the face.", "The surface stress is rough: in our test on one face of a metal, it went from 0.8 to 1.9 N/m with the mesh and the thickness.", "The moments are sizes, for each element's outermost atoms, however deep those lie. Each is within a sphere whose radius is about 0.4 of its atom's shortest bond, so a change in that bond at the face changes the value by that alone.", "The cut leaves half of one plane on each side, and a face that ends in a whole plane can have very different values.", "The cut breaks 48.6 Cr–Cr (2.25 to 2.77 Å) and 27.8 Cr–Si (2.51 to 2.53 Å) bonds per nm², for the two new faces together.", "The slab is bare and stoichiometric. A learned potential (PET-OMat) chose its cut and starting positions, from which r²SCAN relaxed it. A reconstruction may have been missed, and no other thickness was tried.", "The remaining notes are on the crystal's structure and ground state.", "r²SCAN can give a metal moments that are too large, or that the real one lacks, and can choose the wrong order."], "caution": "The crystal's structure or ground state is in some doubt; see the notes after the results.", "structure": {"cell": {"a": 4.509}, "sites": [["Cr", "6c", 0.25, 0, 0.5], ["Si", "2a", 0, 0, 0]], "relaxed_in": "r²SCAN", "starting_structure": "a measured one from the Crystallography Open Database", "slab": {"atoms": 64, "thickness_A": 12.7, "surface_cell": {"a": 4.51, "b": 12.77, "gamma": 90.3}}}, "values": {"surface_energy_J_per_m2": 2.71, "work_function_eV": 4.41, "tensile_surface_stress_averaged_over_directions_N_per_m": -2.1, "outer_atoms_move_out_from_slab_middle_A": {"Cr": 0.03}, "moment_within_spheres_of_topmost_atoms_μB": {"Cr": 2.77}, "their_moment_within_spheres_in_the_crystal_μB": {"Cr": 1.01}}, "measured": ["Measured on Cr3Si (phase not stated): work function 3.23 eV (1400 K, thermionic emission)."], "ground_state": {"method": "r²SCAN", "program": "dft", "energy_above_hull_meV_per_atom": 0, "magnetic_order": "antiferromagnetic"}, "notes_on_the_results": {"notes": ["Another cut of this face gives 2.57 J/m², as the mean of its two sides.", "Another cut of this face gives 2.71 J/m², as the mean of its two sides.", "The remaining notes are on the crystal's structure and ground state.", "Learned potentials relaxed some other structures of this formula and put them higher, and DFT didn't calculate them, so one may still be lower.", "In its magnetic order, a distortion strains the crystal by up to 0.4%, which is averaged out in the structure that is given."]}, "run_times": {"this_property": ["The learned potential PET-OMat, first guess at the structure, which DFT may not use (8 atoms): 11 s on 4 vCPUs (Intel Xeon).", "The learned potential PET-OMat, screening and relaxations of candidate slabs, 3 runs (at most 96 atoms): from 54 s (1 face) to 2.1 min (8 faces) on 16 vCPUs, summing to 4.1 min.", "r²SCAN relaxation in a fixed cell, 7 runs (spin-polarised, cell with vacuum): from 10 min (24 atoms, 64 k-points, 6 steps) to 97 min (64 atoms, 24 k-points, 6 steps) on 16 vCPUs, summing to 4.7 h.", "r²SCAN single point, 12 runs (spin-polarised): from 4.1 min (8 atoms, 2,160 k-points) to 35 min (64 atoms, 45 k-points, cell with vacuum) on 16 vCPUs, summing to 2.6 h.", "r²SCAN single point (64 atoms, 60 k-points, spin-polarised, cell with vacuum): 20 min on 32 vCPUs (AMD EPYC).", "Together these used 130 vCPU-hours.", "These runs were for 7 cuts of its faces together."]}}